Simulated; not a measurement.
{"formula": "MgFeSi4O10", "space_group": "P4/ncc", "property": "electric field gradients and quadrupole couplings", "method": {"name": "r²SCAN+U (U = 2.5 eV on Fe)", "program": "dft", "known_error": "In our tests on 74 crystals, none a known magnet or with a U, 83 quadrupole couplings lay typically 10% from the measured ones, but small ones can be far off, and in four salts with nearly degenerate d orbitals Fe's Mössbauer splittings were mostly 1.6 to 3 times too large."}, "notes": ["The gradients are for atoms at rest. Vzz is the tensor's principal value of largest size. A coupling is the size of eQVzz/h, for the isotope's tabulated quadrupole moment Q (Stone, IAEA, INDC(NDS)-0833, 2021). A site's number counts its element's sites in the structure's order.", "The gradients are those of the magnetic state, whose order, uneven filling of the orbitals or slight distortion can give a site a gradient or an asymmetry that the structure's symmetry forbids. Where it makes a site's atoms differ, the largest is given. An NQR line leaves out the hyperfine field of that order, which would split it.", "The remaining notes are on the crystal's structure and ground state.", "In our tests on oxides, the gap in r²SCAN with a U missed measured ones by 0.5 eV on average, and was about as often too wide as too narrow.", "r²SCAN+U can choose the wrong magnetic order, or give one to a crystal that really has none."], "caution": "The crystal's structure or ground state is in some doubt; see the notes after the results.", "values": {"sites": {"Mg": {"Vzz_1e21_V_per_m2": 0.64, "asymmetry": 0.0, "Vzz_axis": "along c", "isotope": "25Mg", "quadrupole_coupling_size_MHz": 3.06, "highest_NQR_line_MHz": 0.918}, "Fe": {"Vzz_1e21_V_per_m2": -1.82, "asymmetry": 0.0}, "Si": {"Vzz_1e21_V_per_m2": -2.72, "asymmetry": 0.3}, "O1": {"Vzz_1e21_V_per_m2": 9.69, "asymmetry": 0.11, "isotope": "17O", "quadrupole_coupling_size_MHz": 6.0, "highest_NQR_line_MHz": 1.8}, "O2": {"Vzz_1e21_V_per_m2": 8.86, "asymmetry": 0.24, "isotope": "17O", "quadrupole_coupling_size_MHz": 5.49, "highest_NQR_line_MHz": 1.63}, "O3": {"Vzz_1e21_V_per_m2": -5.56, "asymmetry": 0.68, "isotope": "17O", "quadrupole_coupling_size_MHz": 3.44, "highest_NQR_line_MHz": 0.96}}}, "structure": {"origin_choice": 2, "cell": {"a": 7.238, "c": 14.751}, "sites": [["Mg", "4b", 0.75, 0.25, 0], ["Fe", "4c", 0.25, 0.25, 0.0675], ["Si", "16g", 0.0107, 0.5895, 0.1446], ["O", "8f", 0.5591, 0.4409, 0.25], ["O", "16g", 0.0004, 0.1902, 0.8753], ["O", "16g", 0.0184, 0.6647, 0.4252]], "relaxed_in": "r²SCAN+U (U = 2.5 eV on Fe)", "starting_structure": "a calculated one from the Materials Project"}, "ground_state": {"method": "r²SCAN+U", "program": "dft", "energy_above_hull_meV_per_atom": 60, "magnetic_order": "ferromagnetic", "kind_of_order_is_decided_in_this_method": false}, "notes_on_the_results": {"notes": ["The remaining notes are on the crystal's structure and ground state.", "The magnetic order is undecided, since the lowest states are too close to rank with confidence.", "The electrons with a U may settle in several states, and this is the lowest that a search found in this cell."]}, "run_times": {"this_property": ["r²SCAN+U single point with electric field gradients (64 atoms, 75 k-points, spin-polarised): 85 s on 16 vCPUs (Intel Xeon)."]}}